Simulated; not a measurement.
{"formula": "K2CaMgP2", "space_group": "Ibam", "property": "electric field gradients and quadrupole couplings", "method": {"name": "r²SCAN+rVV10", "program": "dft", "known_error": "In our tests on 74 crystals, 83 quadrupole couplings of various elements lay typically 10% from the measured ones, and within 25% four times in five, though small ones can be far off."}, "notes": ["The gradients are for atoms at rest. Vzz is the tensor's principal value of largest size. A coupling is the size of eQVzz/h, for the isotope's tabulated quadrupole moment Q (Stone, IAEA, INDC(NDS)-0833, 2021).", "The remaining notes are on the crystal's structure and ground state.", "The gap in r²SCAN+rVV10 is typically 20 to 30% too narrow, by our tests."], "caution": "Some of these results are doubtful; see the notes after them.", "structure": {"cell": {"a": 6.738, "b": 14.777, "c": 6.671}, "sites": [["K", "8j", 0.2221, 0.3149, 0], ["Ca", "4a", 0, 0, 0.25], ["Mg", "4b", 0.5, 0, 0.25], ["P", "8j", 0.2291, 0.5931, 0]], "relaxed_in": "r²SCAN+rVV10", "starting_structure": "a calculated one from the Alexandria database"}, "values": {"sites": {"K": {"Vzz_1e21_V_per_m2": -1.69, "asymmetry": 0.46, "isotope": "39K", "quadrupole_coupling_size_MHz": 2.47, "highest_NQR_line_MHz": 1.28}, "Ca": {"Vzz_1e21_V_per_m2": 2.85, "asymmetry": 0.43, "isotope": "43Ca", "quadrupole_coupling_size_MHz": 2.81, "highest_NQR_line_MHz": 0.591}, "Mg": {"Vzz_1e21_V_per_m2": 0.68, "asymmetry": 0.17, "Vzz_axis": "along b", "isotope": "25Mg", "quadrupole_coupling_size_MHz": 3.29, "highest_NQR_line_MHz": 0.981}, "P": {"Vzz_1e21_V_per_m2": -2.5, "asymmetry": 0.99}}}, "ground_state": {"method": "r²SCAN+rVV10", "program": "dft", "energy_above_hull_meV_per_atom": 14, "magnetic_order": "none"}, "notes_on_the_results": {"notes": ["Where the asymmetry is near 1, Vzz's sign and axis say little."]}, "run_times": {"this_property": ["r²SCAN+rVV10 single point with electric field gradients (12 atoms, 128 k-points): 32 s on 4 vCPUs (Intel Xeon)."]}}